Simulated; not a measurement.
{"formula": "Ca6As2NS", "space_group": "P2_1/c", "property": "band gap", "method": {"name": "HSE06, without phonons or spin–orbit coupling", "program": "dft", "known_error": "In our tests HSE06 left no gap in two magnets that are measured to have one of about 1 eV or more."}, "notes": ["The calculation keeps the crystal's symmetry, so it could miss a gap that needs orbitals or charges to order, or atoms to pair."], "caution": "The crystal's structure or ground state is in some doubt; see the notes after the results.", "values": {"band_gap_eV": 0.0}, "structure": {"cell": {"a": 6.701, "b": 7.472, "c": 11.773, "beta": 124.4}, "sites": [["Ca", "4e", 0.1179, 0.0413, 0.2324], ["Ca", "4e", 0.2284, 0.7113, 0.059], ["Ca", "4e", 0.3538, 0.1746, 0.0562], ["As", "4e", 0.2848, 0.0884, 0.7488], ["N", "2a", 0, 0, 0], ["S", "2d", 0.5, 0, 0.5]], "relaxed_in": "r²SCAN", "starting_structure": "a calculated one from the Alexandria database"}, "ground_state": {"method": "r²SCAN", "program": "dft", "energy_above_hull_meV_per_atom": 95, "band_gap_eV": 0.0, "magnetic_order": "ferromagnetic", "kind_of_order_is_decided_in_this_method": false}, "notes_on_the_results": {"notes": ["The valence and conduction bands overlap, by at least 0.30 eV.", "It isn't counted as a half-metal in HSE06: the minority spin has a gap of 2.30 eV, but the Fermi level lies at or beyond its upper edge.", "The remaining notes are on the crystal's structure and ground state.", "DFT often gives a metal weak moments that the real one lacks, so this one's may not be real."]}, "run_times": {"this_property": ["HSE06 single point with band energies (20 atoms, 36 k-points, bands at 10 k-points, spin-polarised): 84 s on 32 vCPUs (Intel Xeon)."]}}